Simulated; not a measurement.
{"formula": "RbKAg2Br4", "space_group": "I222", "property": "effective masses", "method": {"name": "r²SCAN+rVV10 without spin–orbit coupling or phonons, as the bare bands' conductivity masses, averaged over each edge's carriers at 300 K", "program": "The DFT code and BoltzTraP2 26.3.1", "known_error": "In our tests against HSE06 with spin–orbit coupling, r²SCAN's mean masses were 8% off for the electrons of 12 semiconductors and 13% off for the holes of nine, which were mostly too light."}, "notes": ["A carrier's mass is the harmonic mean over directions.", "The distance to the next band is the least at one k-point, among the states within 0.1 eV of the edge.", "Coordinates of k are in the reciprocal axes of the conventional cell.", "The remaining notes are on the crystal's structure and ground state.", "r²SCAN+rVV10 puts Cu's and Ag's filled d levels too high, so such a compound's gap is typically 1 to 2 eV too narrow, and can close."], "values": {"electron_mass_mₑ": 0.92, "electron_masses_by_direction_mₑ": {"along c": 0.91, "along a": 0.92, "along b": 0.93}, "electron_density_of_states_mass_mₑ": 0.94, "effective_density_of_conduction_states_at_300_K_per_cm3": 2.3e+19, "conduction_bottom_at": "Γ", "distance_to_the_next_conduction_band_eV": 1.53, "hole_mass_mₑ": 0.64, "hole_masses_by_direction_mₑ": {"along b": 0.46, "along a": 0.49, "along c": 2.0}, "hole_density_of_states_mass_mₑ": 0.76, "effective_density_of_valence_states_at_300_K_per_cm3": 1.6e+19, "valence_top_at": "zone-boundary point k = (0, 0, 1)", "distance_to_the_next_valence_band_eV": 1.05}, "structure": {"cell": {"a": 7.835, "b": 7.932, "c": 8.106}, "sites": [["Rb", "2a", 0, 0, 0], ["K", "2c", 0, 0, 0.5], ["Ag", "4j", 0, 0.5, 0.1836], ["Br", "8k", 0.2306, 0.282, 0.779]], "relaxed_in": "r²SCAN+rVV10", "starting_structure": "a calculated one from the Alexandria database"}, "ground_state": {"method": "r²SCAN+rVV10", "program": "dft", "energy_above_hull_meV_per_atom": 48, "magnetic_order": "none"}, "run_times": {"this_property": ["r²SCAN+rVV10 single point with band energies, 2 runs (8 atoms, 32 k-points): 18 s (bands at 31 k-points) and 24 s (bands at 46 k-points) on 4 vCPUs (Intel Xeon).", "r²SCAN+rVV10 single point with band energies, 4 runs (8 atoms, 32 k-points): from 13 s (bands at 162 k-points) to 24 s (bands at 320 k-points) on 16 vCPUs (Intel Xeon), summing to 77 s.", "BoltzTraP2, band interpolation and Boltzmann transport (8 atoms, 2 bands, 448 irreducible k-points): 11 s on 4 vCPUs (AMD EPYC).", "Together these used 24 vCPU-minutes."]}}